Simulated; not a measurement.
{"formula": "Cu3AsSe3S", "space_group": "Cm", "property": "Seebeck coefficient against doping and temperature", "of": {"carriers": "holes"}, "method": {"name": "Boltzmann equation at a constant relaxation time, on HSE06's bands with spin–orbit coupling, as our own script fitted them to its levels and r²SCAN's", "program": "The DFT code and BoltzTraP2 26.3.1", "known_error": "In our tests on five undoped semimetals at 300 K, it had the wrong sign in two, and missed the measured coefficients by 8 to 79 μV/K, while it gave another, Fe₂VAl, a false gap of about 1 eV. In later tests with the DFT code on ScAs and WSi₂, whose bands overlap by over 1 eV, it had the right signs, and missed their small coefficients by up to 7 μV/K. Our only test on a doped crystal whose bands overlap by over 0.1 eV in r²SCAN was Cu₃SbSe₄, which is really a semiconductor, and there it missed measured coefficients by up to 370 μV/K."}, "notes": ["BoltzTraP2 interpolated the bands from 610 k-points that symmetry leaves distinct, and misses further points near the edges by about 2 meV.", "Each mass is that of one parabolic band with as many holes and the same conductivity or Seebeck coefficient. Those are of the holes alone, and count the undoped crystal's own among them.", "The values without an axis are for grains of all orientations side by side. In so low a symmetry the axes are the conductivity's principal ones, which are found anew at each doping and temperature.", "While one sign of carrier conducts, the coefficient depends on how the relaxation time changes with energy, and not on its length. The second set of values has scattering in proportion to the density of states, which in doped crystals missed measurements by more, nearly always falling short, and sometimes had the wrong sign. Among undoped semimetals it had the measured sign in CoSi, NbP, NbAs, TaAs and ScAs, but on r²SCAN's bands not in Fe₂VAl.", "Doping only moves the Fermi level in the static crystal's bands, which is crude at 10²¹ per cm³. Phonon drag and polarons are left out, and whether the crystal can be so doped or so heated isn't calculated.", "The remaining notes are on the crystal's structure and ground state.", "r²SCAN puts Cu's and Ag's filled d levels too high, so such a compound's gap is typically 0.6 to 1.1 eV too narrow, and can close."], "caution": "Some of these results are doubtful; see the notes after them.", "values": {"net_doping_per_cm3": [1e+18, 1e+19, 1e+20, 1e+21], "seebeck_coefficient_microvolt_per_K": {"300 K": [-2, 46, 126, 39], "600 K": [14, 37, 156, 79], "900 K": [30, 41, 126, 115]}, "seebeck_coefficient_with_scattering_by_density_of_states_microvolt_per_K": {"300 K": [-56, -48, 47, 11], "600 K": [-43, -40, 17, 26], "900 K": [-31, -29, -3, 38]}, "seebeck_coefficient_by_axis_microvolt_per_K": {"best conducting": {"300 K": [71, 109, 116, 36], "600 K": [62, 85, 161, 72], "900 K": [52, 63, 140, 107]}, "second": {"300 K": [-75, -38, 135, 41], "600 K": [-54, -35, 170, 82], "900 K": [-34, -24, 154, 117]}, "third": {"300 K": [-9, 41, 136, 43], "600 K": [32, 54, 132, 87], "900 K": [77, 86, 79, 126]}}, "conductivity_over_relaxation_time_1e18_per_ohm_m_s": {"300 K": [1.6, 1.7, 5.3, 52], "600 K": [4.1, 4.1, 6.6, 50], "900 K": [7.9, 7.9, 9.4, 47]}, "conductivity_over_relaxation_time_by_axis_1e18_per_ohm_m_s": {"best conducting": {"300 K": [1.8, 2.1, 8.1, 61], "600 K": [4.6, 4.7, 8.8, 59], "900 K": [8.9, 9.0, 11, 55]}, "second": {"300 K": [1.7, 1.5, 4.6, 53], "600 K": [4.2, 4.0, 6.1, 51], "900 K": [8.0, 7.9, 8.7, 48]}, "third": {"300 K": [1.4, 1.4, 3.3, 42], "600 K": [3.6, 3.6, 5.0, 40], "900 K": [6.7, 6.8, 8.2, 39]}}, "undoped_seebeck_coefficient_microvolt_per_K": {"300 K": -7, "600 K": 11, "900 K": 29}, "undoped_seebeck_coefficient_with_scattering_by_density_of_states_microvolt_per_K": {"300 K": -56, "600 K": -44, "900 K": -31}, "undoped_seebeck_coefficient_by_axis_microvolt_per_K": {"best conducting": {"300 K": 65, "600 K": 60, "900 K": 50}, "second": {"300 K": -78, "600 K": -56, "900 K": -35}, "third": {"300 K": -14, "600 K": 29, "900 K": 76}}, "undoped_conductivity_over_relaxation_time_1e18_per_ohm_m_s": {"300 K": 1.6, "600 K": 4.1, "900 K": 7.9}, "undoped_conductivity_over_relaxation_time_by_axis_1e18_per_ohm_m_s": {"best conducting": {"300 K": 1.8, "600 K": 4.6, "900 K": 8.9}, "second": {"300 K": 1.7, "600 K": 4.2, "900 K": 8.0}, "third": {"300 K": 1.4, "600 K": 3.6, "900 K": 6.7}}, "undoped_carriers_of_each_sign_per_cm3": {"300 K": 1.1e+19, "600 K": 3.2e+19, "900 K": 7e+19}, "fermi_level_below_the_valence_band_top_eV": {"300 K": [0.01, 0.03, 0.1, 0.33], "600 K": [0.0, 0.01, 0.08, 0.31], "900 K": [-0.02, -0.01, 0.04, 0.29]}, "conductivity_mass_in_electron_masses": {"300 K": [0.52, 0.53, 0.54, 0.54], "600 K": [0.53, 0.53, 0.52, 0.56], "900 K": [0.54, 0.54, 0.54, 0.6]}, "seebeck_mass_in_electron_masses": {"300 K": [0.78, 0.81, 1.1, 1.3], "600 K": [1.1, 1.1, 1.2, 1.4], "900 K": [1.3, 1.3, 1.3, 1.5]}, "highest_power_factor_over_relaxation_time_1e10_W_per_m_K2_s": {"300 K": 12, "600 K": 34, "900 K": 63}, "doping_at_that_power_factor_per_cm3": {"300 K": 3e+20, "600 K": 5e+20, "900 K": 1e+21}, "seebeck_coefficient_at_that_power_factor_microvolt_per_K": {"300 K": 86, "600 K": 112, "900 K": 115}, "with_a_coefficient_of_at_least_100_microvolt_per_K": {"highest_power_factor_over_relaxation_time_1e10_W_per_m_K2_s": {"300 K": 11}, "doping_at_that_power_factor_per_cm3": {"300 K": 2e+20}, "seebeck_coefficient_at_that_power_factor_microvolt_per_K": {"300 K": 101}}, "overlap_of_these_bands_eV": 0.05}, "structure": {"cell": {"a": 7.739, "b": 7.787, "c": 6.666, "beta": 125.11}, "sites": [["Cu", "2a", 0, 0, 0], ["Cu", "4b", 0.0224, 0.2632, 0.5252], ["As", "2a", 0.5228, 0, 0.0103], ["Se", "2a", 0.1359, 0, 0.7512], ["Se", "4b", 0.1451, 0.2454, 0.2693], ["S", "2a", 0.6414, 0, 0.7601]], "relaxed_in": "r²SCAN", "starting_structure": "a calculated one from the Open Quantum Materials Database"}, "ground_state": {"method": "r²SCAN", "program": "dft", "energy_above_hull_meV_per_atom": 13, "magnetic_order": "none"}, "notes_on_the_results": {"notes": ["The bands are r²SCAN's, corrected by a fit to HSE06's own levels at 64 k-points. Near the edges the fit misses a point that is left out of it by about 29 meV, on average.", "The bands have an overlap of 0.05 eV, against an overlap of 0.48 eV in r²SCAN with spin–orbit coupling. A narrow gap or an overlap can change much with the method, and these results with it. HSE06 was made self-consistent on a thin k-mesh, which can widen a narrow gap by about 0.05 eV.", "Within 0.3 eV of their top, the valence bands have maxima at a point near k = (0, 0.08, 0) (2 valleys, with one spin), at a point near k = (0.01, 0.07, −0.04) (one valley, with one spin, 0.14 eV lower), at a point near k = (0, 0.06, 0) (2 valleys, with one spin, 0.14 eV lower) and at Γ (one valley, 0.25 eV lower). Here k is in the reciprocal axes of the conventional cell. Near the valence band's top the fit misses one of HSE06's own levels by 74 meV, so a valley there may be only the fit's, and the holes' masses and coefficients may be well off. Near the conduction band's bottom the fit misses one of HSE06's own levels by 58 meV. Valleys with a barrier of under 15 meV between them count as one. Where the coupling parts the spins, a valley that is named for a point may lie beside it.", "If the real crystal has a gap, even HSE06 may leave it too narrow or closed, since the structure was relaxed without one, which can move the bonds that set it.", "The undoped crystal's own electrons and holes change the coefficient by 10 μV/K or more up to 10¹⁹ per cm³ at 300 K, up to 10²⁰ at 600 K and up to 10²⁰ at 900 K, and the second set's often at heavier doping and lower temperature too. Those values, of which some even have their sign reversed, hang on the overlap, and on giving electrons and holes the same relaxation time.", "The undoped values hang on the overlap, and the coefficient above all on the assumption that electrons and holes have the same relaxation time. At 600 and 900 K the two sets disagree even in its sign, so the bands alone don't settle it.", "The highest power factor is sought among the dopings of 10¹⁷ to 10²¹ per cm³ that give the coefficient the carriers' own sign, and leave the Fermi level within 0.5 eV of the overlap. At 900 K it is still rising at one of those limits. At 300 K its coefficient is under 100 μV/K in size, so the carriers' own conduction of heat would leave a poor thermoelectric."]}, "run_times": {"this_property": ["r²SCAN+SOC single point with band energies, 13 runs (8 atoms, 320 k-points): from 43 s (bands at 14 k-points) to 78 s (bands at 98 k-points) on 16 vCPUs (AMD EPYC), summing to 14 min.", "Gaussian-process model of a hybrid's correction to the bands, 5 runs: 2 to 5 s each on 4 vCPUs (AMD EPYC), summing to 19 s.", "HSE06+SOC single point with band energies, 4 runs (8 atoms, 3×3×3 k-mesh, light settings): from 2.5 min (bands at 12 k-points) to 4.4 min (bands at 18 k-points) on 16 vCPUs (AMD EPYC), summing to 13 min.", "BoltzTraP2, band interpolation and Boltzmann transport (8 atoms, 8 bands, 610 irreducible k-points): 34 s on 4 vCPUs (AMD EPYC).", "BoltzTraP2, band interpolation and search for valleys (8 atoms, 8 bands, 610 irreducible k-points): 34 s on 4 vCPUs (AMD EPYC).", "Together these used 7.1 vCPU-hours."]}}